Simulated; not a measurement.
{"formula": "YMgPt2", "space_group": "P4/mmm", "property": "optical response and colour of a metal", "method": {"name": "r²SCAN", "program": "dft", "known_error": "In our tests on 21 metals, its reflectance near 633 nm missed the measured one by 4 percentage points in the median, but by 19 to 28 in copper, TiN and AuAl₂, and in an earlier test by 38 in VN."}, "notes": ["The spectrum is that of independent particles, without local fields or spin–orbit coupling. The free electrons' damping isn't calculated, but taken as 0.1 eV. The transitions between bands are smeared by 0.1 eV, and their lifetimes, which would smooth peaks and dips, are left out.", "A reflectance is a flat surface's at normal incidence, and the colour is that of its mirror reflection in daylight. They and ε are means over polarisations. The film is free-standing and has that mean ε, and the sunlight is AM1.5G. The sphere is far smaller than the wavelength, and a value for a range is a mean over photon energy.", "The lowest plasmon is taken as the first energy at which ε₁ rises through zero with an ε₂ under 2, or under 5 if that zero is sharp. The strongest peak of energy loss can lie far higher. Over 8 eV ε₁ often grazes zero, so the plasmon can be many eV wide, and another zero could have counted. Its energy hasn't been tested against measurement."], "structure": {"cell": {"a": 4.663, "c": 3.431}, "sites": [["Y", "1a", 0, 0, 0], ["Mg", "1c", 0.5, 0.5, 0], ["Pt", "2e", 0, 0.5, 0.5]], "relaxed_in": "r²SCAN", "starting_structure": "a calculated one from the Alexandria database"}, "values": {"unscreened_plasma_energy_of_free_electrons_eV": 6.52, "least_unscreened_plasma_energy_over_polarisations_eV": 5.8, "polarisation_of_plasmon_and_onset": "across c", "lowest_plasmon_eV": 12.4, "interband_onset_eV": null, "reflectance_percent": {"450 nm": 51, "550 nm": 69, "633 nm": 77, "650 nm": 77}, "permittivity_at_633_nm": {"ε1": -15, "ε2": 11}, "interband_ε2": {"0.5 eV": 78, "0.75 eV": 52, "1 eV": 33, "1.25 eV": 16, "1.5 eV": 19, "2 eV": 9.5, "3 eV": 5.2, "5 eV": 7.6}, "plasmonic_quality_−ε1/ε2_at_633_nm": 1.4, "colour_CIELAB": {"L*": 87, "a*": 0, "b*": 17, "C*": 17}, "sunlight_absorbed_by_an_opaque_piece_percent": 27, "daylight_through_a_10_nm_film_percent": 41, "width_of_hyperbolic_range_eV": 0.0, "absorption_of_a_small_sphere_in_water_um2_per_um3": {"400 to 700 nm": 32, "700 to 1350 nm": 3.2}, "mean_interband_ε2_from_800_to_2500_nm": 37}, "ground_state": {"method": "r²SCAN", "program": "dft", "energy_above_hull_meV_per_atom": 100, "magnetic_order": "none"}, "notes_on_the_results": {"notes": ["The free electrons' plasma energy is 6.52 eV (6.8 across c and 5.8 along c). The plasmon is given for light polarised across c, where the crystal conducts best. That polarisation's ε₁ first rises through zero at 3.20 eV, but with an ε₂ of 5.4 that is too damped to count as a plasmon. The lowest zero that is sharp, or has little loss, is the plasmon at 12.40 eV.", "Up to 8 eV, the mean ε₂ of the transitions between bands has local peaks of 79 at 0.5 eV and 9.3 at 5.4 eV. For light polarised across c, the ε₂ of the transitions between bands is already over 1 at 0.3 eV, the lowest energy that is looked at, so no onset is given. A clear window, in which it stays under 1 just above the plasmon, is looked for only where the plasmon lies under 5 eV.", "At 633 nm, depending on the polarisation, it reflects 78% across c and 75% along c, a contrast of 3 points.", "Between 0.5 and 5 eV, a small sphere of it in water absorbs with its most prominent peak at 2.86 eV, where its cross-section for each volume is 54 μm² per μm³ and ε is −2.2 + 5.0i for the polarisation that absorbs most. The sphere's plasmon needs ε₁ near −3.5 and a small ε₂.", "From 3.20 eV to 3.61 eV, ε₁ is negative for one polarisation and positive for another, and that is the widest of several such stretches. But to count as hyperbolic it has to be larger in size than ε₂ in both, and no such range is 0.05 eV wide. Within that stretch it comes nearest at 3.40 eV, where ε is 0.84 + 5.9i across c and −0.57 + 6.9i along c.", "The remaining notes are on the crystal's structure and ground state.", "Another structure of this formula, one built by analogy with a form of TmMgPt₂, in space group Fm-3m, lies 28 meV per atom below the crystal."]}, "run_times": {"this_property": ["r²SCAN single point with independent-particle optics (4 atoms, 784 k-points, 392-point k-mesh for the optics, 69 bands, k·p interpolation between the k-points): 31 s on 4 vCPUs (Intel Xeon)."]}}